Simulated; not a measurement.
{"formula": "Mn2CoIn", "space_group": "Imm2", "property": "phonon-limited electrical resistivity", "method": {"name": "Harmonic phonons and their coupling to each spin's electrons by linear response in PBEsol, without spin–orbit coupling, and then the Boltzmann equation with the spins held in the ground state's order, whose result our own script scales to the converged plasma energies", "program": "dft", "known_error": "It leaves out magnons and disorder of the spins, and in our tests it gave 0.24 to 0.79 times the measured resistivities of seven magnets that are ordered at 300 K, and Fe's current a polarisation of 21%, against 77% measured in a film (arXiv:2412.20531)."}, "notes": ["The mesh of phonons stands for a supercell 13 Å wide.", "The resistivity that is given without an axis is the inverse of the conductivity's mean over directions, any mean free path is a mean too, and each plasma energy a root mean square.", "Magnons and disorder of the spins are left out. They add to the resistivity and mix the two spins' currents, the more so the nearer the ordering temperature is, which isn't calculated here.", "A magnet's phonons are interpolated plainly, with no correction from the mesh for the Fermi surface, which can put λ a fifth or more off.", "These numbers are for spins that are held in order, which can itself make directions differ. If the real crystal orders only below 300 K, or not at all, then at 300 K its current isn't polarised, and any disordered moments may scatter more than the phonons do.", "It's in PBEsol since we don't run r²SCAN's linear response on magnets.", "The remaining notes are on the crystal's structure and ground state.", "r²SCAN puts the magnetic metals Cr, Fe and Co too low in energy beside many of their compounds, so one that has been made can seem unstable, most of all where that element is among its competing phases.", "r²SCAN can give a metal moments that are too large, or that the real one lacks, and can choose the wrong order.", "r²SCAN's large moments on Mn made several metals' volumes over 5% too large in our tests."], "caution": "Some of these results are doubtful; see the notes after them.", "structure": {"cell": {"a": 3.29, "b": 4.349, "c": 8.462}, "sites": [["Mn", "2a", 0, 0, 0], ["Mn", "2b", 0, 0.5, 0.2471], ["Co", "2a", 0, 0, 0.5163], ["In", "2b", 0, 0.5, 0.7646]], "relaxed_in": "r²SCAN", "starting_structure": "a calculated one from the Materials Project"}, "values": {"resistivity_300K_microohm_cm": 98, "resistivity_by_axis_300K_microohm_cm": {"a": 110, "b": 55, "c": 310}, "current_weighted_mean_free_path_300K_nm": 5.1, "size_of_the_currents_spin_polarisation_percent": 0, "carriers_by_spin": {"each": {"plasma_energy_eV": 1.2, "states_at_fermi_level_per_eV_per_atom": 0.24, "electron_phonon_coupling_lambda": 0.26, "transport_electron_phonon_coupling": 0.26}}}, "ground_state": {"method": "r²SCAN", "program": "dft", "energy_above_hull_meV_per_atom": 124, "magnetic_order": "antiferromagnetic", "kind_of_order_is_decided_in_this_method": false}, "notes_on_the_results": {"notes": ["The values aren't for the structure given, but for the one to which it relaxes again in PBEsol, where its volume is 9.5% smaller, its cell's proportions change by 3% and its atoms move by up to 0.10 Å. The moments within its atoms' spheres are 23% below the ground state's.", "The two spins conduct alike along every direction, so the current isn't polarised.", "Any mean free path isn't scaled to the converged plasma energies, and its convergence wasn't checked. With an eighth of the points on the mesh for the Fermi surface, the resistivity differs by up to 13%. For a spin that carries much of the current, the density of states on the mesh for the Fermi surface is 4% above the converged one, so λ is probably about as much too high. The phonons' own mesh wasn't refined. At q = (0, 0, 0.5), q = (0, 0.5, 0), q = (0, 0.5, 0.5), q = (0.5, 0, 0), q = (0.5, 0.5, 0) and q = (0.5, 0.5, 0.5) in the reciprocal axes of the cell that is given, where a distortion would double the magnetic cell, the phonons are merely interpolated, so an instability there could be missed.", "In PBEsol the crystal relaxed again to a volume 10% smaller than the ground state's. So a difference from a value for the structure given may be partly the structure's.", "The remaining notes are on the crystal's structure and ground state.", "The crystal's relaxation began in space group F-43m with 4 atoms in the primitive cell, and didn't keep that symmetry.", "The magnetic order is undecided, since the order that was lowest in rougher runs has no final run on this structure.", "The pattern of the opposed spins is in doubt, since the order that was lowest in rougher runs seems to lack a change of structure by which the ground state gained.", "Against the structure on which the magnetic orders were first compared, the lowest one's relaxation strains the crystal by up to 35.1% and shifts atoms by up to 0.07 Å."]}, "run_times": {"this_property": ["PBEsol single point, 2 runs (8 atoms, spin-polarised): 6 s (80 k-points) and 22 s (780 k-points) on 4 vCPUs (AMD EPYC).", "PBEsol relaxation (8 atoms, 288 k-points, spin-polarised, 7 steps): 12 s on 16 vCPUs (AMD EPYC).", "PBEsol DFPT electron–phonon coupling with its ground state and Boltzmann resistivity (8 atoms, 486 k-points, 18-point q-mesh, 9,216-point fine k- and q-mesh, spin-polarised): 70 min on 60 vCPUs (Intel Xeon).", "Together these used 70 vCPU-hours."]}}